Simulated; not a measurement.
{"formula": "CsRb2TaPo4", "space_group": "I-42m", "property": "spin–orbit splittings at the band edges", "method": {"name": "r²SCAN with spin–orbit coupling", "program": "dft", "known_error": "In our tests on 11 semiconductors with no atom heavier than tellurium, r²SCAN's split-off energies were typically 5% under the measured ones (in Carrier and Wei, arXiv:cond-mat/0403409), while its gaps are usually too narrow, and its spin splittings have had only one test against measurement (Sakano et al., arXiv:1205.3005)."}, "notes": ["The bands, and so the gap, were made self-consistent with spin–orbit coupling, with no atom moved.", "Coordinates of k are in the reciprocal axes of the conventional cell.", "The remaining notes are on the crystal's structure and ground state.", "One compound that might be among its lowest competing phases, Ta₂₁Po₁₃ (structure by analogy, space group P6mm, with 136 atoms in its primitive cell), went uncalculated, so the energy above the hull may be too low.", "Nearly all the compounds of Po from which the hull is built are copies of like elements' compounds, so a missing competing phase is likelier than usual.", "Without spin–orbit coupling, the gap in r²SCAN+rVV10 of a compound of Pb, Bi or Po can be far wider than the real one, as it is in PbTe and Bi₂Te₃.", "With spin–orbit coupling a gap in r²SCAN+rVV10 is usually too narrow, so it needn't be nearer the real one than the gap without."], "values": {"r²SCAN_gap_without_the_coupling_eV": 1.34, "r²SCAN_gap_with_the_coupling_eV": 0.92, "valence_top_at": "near k = (0.03, 0.01, 1)", "conduction_bottom_at": "near k = (0.03, 0.01, 1)", "valence_spin_splitting_meV": 12, "valence_spin_splitting_coefficient_α_eV_Å": 0.27, "conduction_spin_splitting_meV": 7, "conduction_spin_splitting_coefficient_α_eV_Å": 0.16}, "structure": {"cell": {"a": 8.872, "c": 9.256}, "sites": [["Cs", "2a", 0, 0, 0], ["Rb", "4c", 0, 0.5, 0], ["Ta", "2b", 0, 0, 0.5], ["Po", "8i", 0.1762, 0.1762, 0.3304]], "relaxed_in": "r²SCAN+rVV10", "starting_structure": "a guess, made by putting other elements into another crystal's structure, with its cell estimated from like compounds, by learned potentials and a fit to DFT's volumes"}, "ground_state": {"method": "r²SCAN+rVV10", "program": "dft", "energy_above_hull_meV_per_atom": 24, "magnetic_order": "none"}, "notes_on_the_results": {"notes": ["Without the coupling, the valence edge at the zone-boundary point k = (0, 0, 1) has three levels within 101 meV. With it, the second pair of levels there lies 41 meV lower than the first, and the third 1.13 eV lower. The closest fit to one threefold level has a split-off energy of 1.10 eV. That doesn't count as a value, since without the coupling another level lies 985 meV lower, and the coupling here may be strong enough to mingle the two.", "Without the coupling, the conduction edge isn't a threefold level that lies clear of the other bands, so it gets no split-off energy.", "Spins at the valence edge: the band's two branches lie 12 meV apart. The edge lies 0.023 Å⁻¹ from the zone-boundary point k = (0, 0, 1), where time reversal makes them meet, and 3.2 meV higher than the band there. Near that point they part by 2αk, with a linear coefficient α of 0.27 eV Å across [0 0 1] and next to nothing along it. The spins turn the opposite way to k as k goes round the point, in Dresselhaus's pattern. Their component along any one axis makes up at most 50% of their squared length, with each direction of k weighted by its splitting squared. Rashba's pattern makes up 0% of the spins' squared length, with the same weights.", "Spins at the conduction edge: the band's two branches lie 6.6 meV apart. The edge lies 0.021 Å⁻¹ from the zone-boundary point k = (0, 0, 1), where time reversal makes them meet, and 1.6 meV lower than the band there. Near that point they part by 2αk, with a linear coefficient α of 0.16 eV Å across [0 0 1] and next to nothing along it. The spins turn the opposite way to k as k goes round the point, in Dresselhaus's pattern. Their component along any one axis makes up at most 50% of their squared length, with each direction of k weighted by its splitting squared. Rashba's pattern makes up 0% of the spins' squared length, with the same weights."]}, "run_times": {"this_property": ["r²SCAN single point, 2 runs (8 atoms): 5 s (3×3×3 k-mesh) and 12 s (5×5×5 k-mesh) on 4 vCPUs (AMD EPYC).", "r²SCAN single point with band energies, 2 runs (8 atoms, 3×3×3 k-mesh): 9 s (bands at 3 k-points) and 26 s (bands at 39 k-points) on 4 vCPUs (AMD EPYC).", "r²SCAN+SOC single point with band energies (8 atoms, 3×3×3 k-mesh, with a search for the band edges over many further k-points): 2.9 min on 16 vCPUs (Intel Xeon).", "Together these used 50 vCPU-minutes."]}}